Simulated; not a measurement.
{"formula": "BaZnPF", "space_group": "P4/nmm", "property": "electric field gradients and quadrupole couplings", "method": {"name": "r²SCAN", "program": "dft", "known_error": "In our tests on 74 crystals, 83 quadrupole couplings of various elements lay typically 10% from the measured ones, and within 25% four times in five, though small ones can be far off."}, "notes": ["The gradients are for atoms at rest. Vzz is the tensor's principal value of largest size. A coupling is the size of eQVzz/h, for the isotope's tabulated quadrupole moment Q (Stone, IAEA, INDC(NDS)-0833, 2021)."], "values": {"sites": {"Ba": {"Vzz_1e21_V_per_m2": -1.06, "asymmetry": 0.0, "isotope": "137Ba", "quadrupole_coupling_size_MHz": 6.03, "highest_NQR_line_MHz": 3.02}, "Zn": {"Vzz_1e21_V_per_m2": -0.033, "asymmetry": 0.0, "Vzz_axis": "along c", "isotope": "67Zn", "quadrupole_coupling_size_MHz": 0.098, "highest_NQR_line_MHz": 0.03}, "P": {"Vzz_1e21_V_per_m2": -1.42, "asymmetry": 0.0}, "F": {"Vzz_1e21_V_per_m2": 1.24, "asymmetry": 0.0}}}, "structure": {"origin_choice": 2, "cell": {"a": 4.142, "c": 9.497}, "sites": [["Ba", "2c", 0.25, 0.25, 0.3312], ["Zn", "2a", 0.75, 0.25, 0], ["P", "2c", 0.25, 0.25, 0.8532], ["F", "2b", 0.75, 0.25, 0.5]], "relaxed_in": "r²SCAN", "starting_structure": "a measured one from the Crystallography Open Database"}, "ground_state": {"method": "r²SCAN", "program": "dft", "energy_above_hull_meV_per_atom": 0, "magnetic_order": "none"}, "notes_on_the_results": {"notes": ["The remaining notes are on the crystal's structure and ground state.", "At its size, the gap in r²SCAN is typically 20 to 40% too narrow, by our tests, and can be under half the real one."]}, "run_times": {"this_property": ["r²SCAN single point with electric field gradients (8 atoms, 256 k-points): 4 s on 4 vCPUs (AMD EPYC)."]}}